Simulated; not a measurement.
{"formula": "La2Au", "space_group": "Cmc2_1", "property": "magnetic ground state among collinear orders", "method": {"name": "r²SCAN", "program": "dft", "known_error": "On metals with no moment on V to Ni or in an f shell in our tests, it told rightly whether a magnet has a net moment or is an antiferromagnet in 4 of 7, gave moments to 7 of 18 that have no magnetic order, and made weak magnets' moments several times too large. Its competing phases and elements may have used any of our builds. Put on one zero, their energies agreed within 0.13 meV per atom in nine of ten, but about one magnetic run in fifty ended in another state."}, "notes": ["The moments are spins alone, and a site's is that within a sphere whose radius is about 0.4 of its atom's shortest bond.", "A label such as La2 counts that element's sites, in the structure's order.", "The values leave out spin–orbit coupling."], "caution": "Some of these results are doubtful; see the notes after them.", "structure": {"cell": {"a": 4.041, "b": 13.273, "c": 7.208}, "sites": [["La", "4a", 0, 0.0211, 0], ["La", "4a", 0, 0.2921, 0.1949], ["Au", "4a", 0, 0.3829, 0.7718]], "relaxed_in": "r²SCAN", "starting_structure": "a calculated one from the Alexandria database"}, "values": {"magnetic_order": "antiferromagnetic", "kind_of_order_is_decided_in_this_method": true, "net_moment_μB_per_formula_unit": 0.0, "site_moments_μB": {"La2": [0.1, -0.1]}, "list_of_orders": [{"order": "the ground state's order", "energy_meV_per_magnetic_atom": -17.7}, {"order": "no moments", "energy_meV_per_magnetic_atom": 0}]}, "ground_state": {"method": "r²SCAN", "program": "dft", "energy_above_hull_meV_per_atom": 28}, "notes_on_the_results": {"notes": ["By their coarse meshes of k-points, the list's energies can be several meV off.", "The crystal lies 28 meV per atom above another structure of this formula, one from the Materials Project in space group Pnma.", "Spins are parallel out to 4.04 Å, and opposed in all of the La2–La2 pairs at 4.28 Å. The spins form alternating (001) layers, 3.6 Å apart. Only some starts reach its moments, and DFT often gives such a metal moments that the real one lacks, so this one's may not be real.", "This is the lowest state found from eight collinear starts. The list's distances and energies, per magnetic atom, are from rougher runs with fewer k-points, on the structure relaxed from parallel spins. With the two compared states relaxed and with the full k-points, this state lies 17.8 meV per magnetic atom below the state without moments. The atoms that count as magnetic here are half of the La."]}}